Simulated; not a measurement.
{"formula": "Rb4CaCd3F12", "space_group": "Im-3m", "property": "relaxed structure and formation energy", "method": {"name": "r²SCAN", "program": "dft", "known_error": "On oxides and halides in our tests, it missed measured formation enthalpies by 0.07 eV per atom and volumes by 1% on average. Its competing phases and elements may have used any of our builds. Put on one zero, their energies agreed within 0.13 meV per atom in nine of ten, but about one magnetic run in fifty ended in another state."}, "notes": ["A learned potential took the relaxation's first steps, and DFT finished it. No distortion of lower symmetry was looked for, except any that an order of spins or orbitals brings, so the crystal may be unstable against one.", "The hull is built from a list of measured and predicted phases of these elements, in the same method. Most of those were relaxed by a learned potential and then loosely by DFT, which in a few left the potential's cell as it was.", "A label such as F1 counts that element's sites, in the structure's order.", "The formation energy is relative to bcc Rb, fcc Ca, hcp Cd and F₂ molecules.", "Our list of phases has no other structure of this formula, so none was compared.", "The gap of a halide in r²SCAN is typically 25 to 35% too narrow, by our tests."], "caution": "Some of these results are doubtful; see the notes after them.", "values": {"formation_energy_eV_per_atom": -2.964, "energy_above_hull_meV_per_atom": 0, "cohesive_energy_eV_per_atom": 3.91, "band_gap_eV": 4.5, "density_g_per_cm3": 4.54, "volume_Å3_per_atom": 17.31, "magnetic_order": "none", "dimensions_of_bonding": 3, "is_polar": false, "nearest_neighbours_Å": {"Cd–F": 2.21, "Ca–F": 2.22, "Rb–F": 3.13}, "neighbours": {"Rb": "12 F at 3.13 Å [RbF₁₂ cuboctahedron]", "Ca": "6 F at 2.22 Å [CaF₆ octahedron]", "Cd": "6 F at 2.21 Å [CdF₆ octahedron]", "F1": "2 Cd at 2.21 Å (180° apart) and 4 Rb at 3.13 Å", "F2": "1 Cd at 2.21 Å, 1 Ca at 2.22 Å and 4 Rb at 3.13 Å"}, "shortest_distances_of_other_pairs_Å": {"Rb–Ca": 3.83, "Rb–Cd": 3.83}, "lowest_mixture_of_other_formulas": [{"formula": "Rb3CaCd2F9", "space_group": "P-3m1", "share_of_atoms": 0.75, "formation_energy_eV_per_atom": -3.048, "structure_is_from": "Alexandria"}, {"formula": "RbCdF3", "space_group": "Pm-3m", "share_of_atoms": 0.25, "formation_energy_eV_per_atom": -2.712, "structure_is_from": "the Materials Project"}], "energy_above_that_mixture_meV_per_atom": 0}, "structure": {"cell": {"a": 8.847}, "sites": [["Rb", "8c", 0.25, 0.25, 0.25], ["Ca", "2a", 0, 0, 0], ["Cd", "6b", 0, 0.5, 0.5], ["F", "12d", 0.25, 0, 0.5], ["F", "12e", 0.2506, 0, 0]], "relaxed_in": "r²SCAN", "before_relaxation": {"source": "a calculated one from the Alexandria database", "space_group": "Im-3m", "cell": {"a": 9.003}, "sites": [["Rb", "8c", 0.25, 0.25, 0.25], ["Ca", "2a", 0, 0, 0], ["Cd", "6b", 0, 0.5, 0.5], ["F", "12d", 0.25, 0, 0.5], ["F", "12e", 0.2499, 0, 0]]}}, "notes_on_the_results": {"notes": ["Through its 6 F, Ca shares corners with 6 Cd. Through its 6 F, Cd shares corners with 2 Ca and 4 Cd (Cd–F–Cd 180°). That count leaves out Rb.", "No moments survive from a start with parallel spins.", "Whether the band gap is direct is left open, since the calculated cell is nearly 4 copies of a smaller one, whose bands it folds together."]}, "run_times": {"relaxation_and_ground_state": ["The learned potential PET-MAD, first guess at the structure, which DFT may not use (20 atoms): 9 s on 4 vCPUs (AMD EPYC).", "r²SCAN single point, 2 runs (20 atoms): 14 s (3×3×3 k-mesh, spin-polarised) and 16 s (5×5×5 k-mesh) on 4 vCPUs (Intel Xeon).", "r²SCAN relaxation (20 atoms, 3×3×3 k-mesh, 5 steps): 13 s on 4 vCPUs (Intel Xeon).", "r²SCAN single point with band energies, 2 runs (20 atoms, 3×3×3 k-mesh): 9 s (bands at 2 k-points) and 20 s (bands at 19 k-points) on 4 vCPUs (Intel Xeon).", "Together these used 5.4 vCPU-minutes."]}}